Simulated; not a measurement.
{"formula": "Bi6ZnO7(PO4)2", "space_group": "C2", "property": "band gap", "method": {"name": "HSE06, without phonons or spin–orbit coupling, but for the values that name the coupling", "program": "dft", "known_error": "In our tests on 56 compounds of Tl, Pb or Bi, HSE06 without spin–orbit coupling missed the measured gap by 0.5 eV on average, and was usually too wide."}, "notes": ["HSE06's band edges were sought on its k-mesh, at points where the ground state's bands lie at or near their edges, and where its own levels pointed to a narrower gap. So a place that symmetry doesn't fix is usually taken from those bands, and is only rough.", "The change that spin–orbit coupling makes to the gap is from HSE06 made self-consistent with it.", "HSE06's band edges weren't searched for again with the coupling, so its gap with that may really be narrower.", "In our tests on 16 gaps under 4 eV, HSE06 with the coupling was 0.2 eV narrower than measured on average, and it can be 1 eV narrower in an ionic crystal.", "Coordinates of k are in the reciprocal axes of the conventional cell."], "caution": "The crystal's structure or ground state is in some doubt; see the notes after the results.", "values": {"band_gap_eV": 4.06, "gap_type": "direct", "valence_top_at": "near k = (0.12, 0, −0.51)", "conduction_bottom_at": "near k = (0.12, 0, −0.51)", "least_direct_gap_eV": 4.06, "band_gap_with_spin_orbit_eV": 3.66, "gap_type_with_spin_orbit": "indirect, but nearly direct", "least_direct_gap_with_spin_orbit_eV": 3.68}, "structure": {"cell": {"a": 15.232, "b": 5.456, "c": 17.123, "beta": 104.6}, "sites": [["Bi", "4c", 0.0219, 0, 0.4039], ["Bi", "4c", 0.0278, 0.543, 0.7444], ["Bi", "4c", 0.0709, 1.0072, 0.924], ["Bi", "4c", 0.0958, 0.5032, 0.0881], ["Bi", "4c", 0.1429, 0.0201, 0.244], ["Bi", "4c", 0.2083, 0.4855, 0.3904], ["Zn", "4c", 0.1893, 0.9761, 0.77], ["P", "4c", 0.1389, 0.4371, 0.5754], ["P", "4c", 0.2163, 0.4667, 0.8979], ["O", "2a", 0, 0.26, 0], ["O", "2a", 0, 0.7502, 0], ["O", "4c", 0.0229, 0.7373, 0.1612], ["O", "4c", 0.0327, 0.2333, 0.1595], ["O", "4c", 0.0516, 0.3837, 0.6044], ["O", "4c", 0.0688, 0.911, 0.7099], ["O", "4c", 0.0924, 0.7201, 0.3375], ["O", "4c", 0.0944, 0.2102, 0.3365], ["O", "4c", 0.1409, 0.2719, 0.5026], ["O", "4c", 0.1438, 0.7087, 0.5553], ["O", "4c", 0.1754, 0.6945, 0.8462], ["O", "4c", 0.176, 0.4502, 0.9706], ["O", "4c", 0.1808, 0.2386, 0.8438], ["O", "4c", 0.1795, -0.0239, 0.0835], ["O", "4c", 0.2063, 0.4034, 0.2646], ["O", "4c", 0.2222, 0.3598, 0.6449]], "relaxed_in": "r²SCAN", "starting_structure": "a calculated one from the Materials Project"}, "ground_state": {"method": "r²SCAN", "program": "dft", "energy_above_hull_meV_per_atom": 0, "band_gap_eV": 3.27, "band_gap_with_spin_orbit_eV": 2.88, "magnetic_order": "none"}, "notes_on_the_results": {"notes": ["The remaining notes are on the crystal's structure and ground state.", "The ground state's band edges weren't searched for again with spin–orbit coupling, so its gap with that may be too wide."]}, "run_times": {"this_property": ["HSE06 single point with band energies (48 atoms, 12 k-points, bands at 6 k-points): 2.2 min on 32 vCPUs (AMD EPYC).", "HSE06 single point with band energies (48 atoms, 9 k-points, bands at 4 k-points): 2.4 min on 16 vCPUs (AMD EPYC).", "HSE06+SOC single point with band energies (48 atoms, 9 k-points, bands at 4 k-points): 12 min on 32 vCPUs (AMD EPYC).", "Together these used 8.2 vCPU-hours."]}}